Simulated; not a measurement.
{"formula": "RbAgVTe3", "space_group": "P2_1/m", "property": "Bader charges", "method": {"name": "r²SCAN+rVV10, with Bader's analysis of the density", "program": "our DFT code", "known_error": "In our tests on over 100 crystals, our DFT code's and VASP's mean charges of an element differed by 0.01 e in the median, and by about 0.3 e at most, in perchlorates, where our DFT code's match a calculation with all the electrons."}, "notes": ["Sites are numbered by element in the order of the structure's list, and are given only where an element's atoms differ by 0.05 e or more.", "A Bader charge is not an oxidation state: in a salt it's usually smaller, and in an alloy it also counts how the atoms share the space.", "Our own script averages the atoms' charges, and gives any maximum of the density on a bond between two like atoms of a non-metal or metalloid to those atoms.", "Electrons between the atoms, as in an electride, count as an atom's unless the density has a maximum there.", "The values leave out spin–orbit coupling.", "The remaining notes are on the crystal's structure and ground state.", "r²SCAN+rVV10 can give a metal moments that are too large, or that the real one lacks, and can choose the wrong order."], "structure": {"cell": {"a": 8.963, "b": 4.08, "c": 10.586, "beta": 113.45}, "sites": [["Rb", "2e", 0.2497, 0.25, 0.2735], ["Ag", "2e", 0.0689, 0.25, 0.6041], ["V", "2e", 0.6986, 0.25, 0.1664], ["Te", "2e", 0.116, 0.25, 0.8743], ["Te", "2e", 0.5312, 0.25, 0.8774], ["Te", "2e", 0.7286, 0.25, 0.4285]], "relaxed_in": "r²SCAN+rVV10", "starting_structure": "a calculated one from the Alexandria database"}, "values": {"mean_charges_e": {"Rb": 0.78, "Ag": 0.05, "V": 1.2, "Te": -0.68}, "charges_of_unlike_sites_e": {"Te1": -0.72, "Te2": -0.71, "Te3": -0.6}, "mean_basin_volumes_Å3": {"Rb": 28.3, "Ag": 20.7, "V": 11.9, "Te": 38.9}}, "ground_state": {"method": "r²SCAN+rVV10", "program": "our DFT code", "energy_above_hull_meV_per_atom": 53, "magnetic_order": "antiferromagnetic"}, "run_times": {"this_property": ["Our DFT code, r²SCAN+rVV10 single point with Bader charges (24 atoms, 120 k-points, spin-polarised): 4.5 min on 16 vCPUs (Intel Xeon)."]}}